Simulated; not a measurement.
{"property": "adsorption energy", "adsorbate": "SiMe3F", "adsorbate_name": "fluorotrimethylsilane", "adsorbate_formula": "C3H9FSi", "surface": "bare NiAl(110)", "series": ["Adsorption of trimethylsilyl compounds, Me3SiX, on bare NiAl(110), changing the group X", "Adsorption of SiMe3F on bare silicides and aluminides, changing the compound"], "definition": "The energy of the slab with one adsorbate, less those of the relaxed clean slab and the free adsorbate, so that a negative one means binding. It has no zero-point, thermal or spin–orbit term.", "method": "Plane-wave PAW DFT, with a dipole correction and Gaussian smearing of 0.2 eV, extrapolated to none. r²SCAN+rVV10 relaxed the slabs at a cutoff of 570 eV with a shifted 2×2 mesh, and their energies are single points with a Γ-centred 3×3 mesh. rev-vdW-DF2 and vdW-DF2 each relaxed the lowest structure and its references again, with no search of its own (so a looser form may be lower in it) and with the slab scaled to its own lattice, at 510 eV (570 for vdW-DF2). The free adsorbate is in a box, at Γ with 0.01 eV of smearing, relaxed from a conformer that the learned potential OrbMol chose. The DFT code's cutoffs are the middle of a smooth edge, and its single points have its search for lower electronic states. The slab's runs have no spin.", "slab": "The slab was cut from the bulk crystal, with 4 atomic layers. The lowest 2 are held at the bulk's places. Its cell has 32 Ni and 32 Al, and one adsorbate on one side, which is 1.08 per nm².", "search": "The learned potential PET-MAD with D3 and another learned potential proposed poses from 240 starts and 48 further moves. DFT took a few steps in 10 trials, and went on to relax 4. The search was for the whole molecule, and didn't look for its reactions, whose products may lie much lower. Starts were put in contact, so a barrier may lie between the gas and a structure here.", "known_errors": "Against 16 measured energies of NH₃ and small organic molecules on Cu, Ag, Au and Pt, r²SCAN+rVV10 failed our check. It missed them by 0.22 eV on average (31% of their mean), always binding too strongly, and changes between like cases by 0.22 eV (42%). The other methods' errors in the energies were 11% in rev-vdW-DF2, 34% in vdW-DF2 and 55% in RPBE (4 cases). None of those adsorbates had F or Si. Against the RPA on its own structures, on Cu, Ru, Mo and TiN, r²SCAN+rVV10 bound molecules more strongly by 0.42 eV on average (44%, in 38 cases), and atoms and radicals by 0.45 eV (12%, in 17). rev-vdW-DF2 did so by 21% and 13%. In 70 random cases, two searches that were at least as thorough as this one differed by over 0.05 eV in five (by up to 1.2 eV, or about 50%), and in a sixth only one of them found a minimum with the molecule whole. So a lower structure is missed in a few per cent or more. In 25 cases, 1.3 to 2 times the area moved the energy by 0.02 eV on average (1%), and 0.19 at most. On ten metallic faces two more held layers moved CO's and O's energies by 0.06 eV on average (2%), and by 0.13 at most.", "adsorption_energy_eV": {"r²SCAN+rVV10": -0.48, "rev-vdW-DF2": -0.42, "vdW-DF2": -0.36}, "agreement": "The 3 functionals agree on the sign. They span 0.12 eV, or 25% of r²SCAN+rVV10's value.", "in_r²SCAN+rVV10": {"geometry": {"about": "A bond here is a distance within 0.4 Å of the sum of two covalent radii, or 0.3 Å with H.", "binding": "Its F is bonded to 1 Al of the surface.", "bonds_to_the_surface": {"adsorbate F (which had bonds to 1 Si) to surface Al": {"ang": [2.07], "bond_index_ICOBI": [0.21]}}, "height_of_its_lowest_F_over_the_outermost_Al_and_Ni_ang": 2.29, "its_most_changed_bonds_free_and_adsorbed_ang": {"Si–F": [[1.61, 1.668]], "Si–C": [[1.857, 1.847], [1.857, 1.847], [1.857, 1.851]]}, "largest_move_in_the_slab_but_for_H_ang": {"Al": 0.13}, "shortest_distance_to_its_periodic_images_ang": 5.54}, "parts_of_the_energy_eV": {"straining_the_slab": 0.04, "straining_the_adsorbate": 0.07, "between_its_periodic_images_without_the_slab": 0.0, "joining_the_two_in_those_shapes": -0.59}, "rVV10's_term_within_the_whole_eV": -0.31, "bader_charges_e": {"net_on_the_adsorbate's_atoms": -0.1, "at_its_closest_bonds_before_and_after": {"adsorbate F (which had bonds to 1 Si)": [-0.88, -0.96], "surface Al": [1.51, 1.76]}}, "dipole_of_the_free_adsorbate_debye": 1.78, "work_function_clean_and_covered_eV": [4.87, 3.6], "structure": {"about": "In Å, from the slab's nearest atom, with z along the outward normal.", "cell_ang": [[11.43, 0.0, 0.0], [-5.715, 8.082, 0.0], [0.0, 0.0, 27.0]], "adsorbate": ["Si -0.01 0.69 3.54", "C 0.00 -0.71 4.75", "H -0.88 -1.34 4.62", "H -0.01 -0.34 5.78", "H 0.88 -1.33 4.62", "C 1.53 1.71 3.58", "H 2.43 1.09 3.45", "H 1.53 2.46 2.79", "H 1.62 2.23 4.54", "C -1.56 1.70 3.58", "H -1.56 2.45 2.79", "H -1.65 2.21 4.54", "H -2.44 1.07 3.45", "F 0.00 -0.08 2.06"], "nearest_atoms_of_the_slab": ["Al 0.00 0.00 0.00", "Ni 1.43 2.02 -0.33", "Ni -1.43 2.02 -0.33", "Ni -1.43 -2.02 -0.34", "Ni 1.44 -2.02 -0.34", "Al -2.86 4.04 -0.14", "Al 2.86 4.04 -0.14", "Al -2.87 0.00 -0.15", "Al 2.87 0.00 -0.15", "Al 0.00 4.04 -0.14"]}}, "as_the_other_functionals_relaxed_it": {"rev-vdW-DF2": {"lattice_longer_by_percent": 0.8, "bond_from_its_F_to_Al_ang": 2.15}, "vdW-DF2": {"lattice_longer_by_percent": 2.8, "binding": "No atom of it is within bonding distance of the surface, and it has no ordinary hydrogen bond.", "distance_from_its_F_to_Al_ang": 2.62}}, "orbital_levels_from_the_vacuum_eV": {"about": "An empty level within 1.2 eV of the vacuum is left out.", "r²SCAN+rVV10": {"free_adsorbate": {"highest_filled": -7.49}}}, "runs_below": "They are those on the slab with its adsorbate, and any that ran out of memory. The references' had like inputs, and are left out with their warnings. The first steps were stopped after six on purpose, which the DFT code can call a failure.", "run_times": ["relaxations with a learned potential, and not DFT (78 atoms): 34 s on one shared H100.", "search for poses with the learned potential PET-MAD-S 1.6.0 and D3 (78 atoms): 825 s on 16 vCPUs (AMD EPYC).", "r²SCAN+rVV10 first steps from several poses in the DFT code, 3 runs (78 atoms): 282 to 1,230 s each on 8 vCPUs (AMD EPYC, Intel Xeon).", "r²SCAN+rVV10 relaxation, 4 runs (78 atoms): 58 to 897 s each on 8 vCPUs (AMD EPYC, Intel Xeon).", "r²SCAN+rVV10 single point, 3 runs (78 atoms): 217 to 697 s each on 8 vCPUs (AMD EPYC).", "rev-vdW-DF2 relaxation (78 atoms): 79 s on 8 vCPUs (AMD EPYC).", "rev-vdW-DF2 single point (78 atoms): 115 s on 8 vCPUs (Intel Xeon).", "vdW-DF2 relaxation (78 atoms): 1,317 s on 8 vCPUs (Intel Xeon).", "vdW-DF2 single point (78 atoms): 76 s on 8 vCPUs (AMD EPYC)."]}